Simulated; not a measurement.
{"material": "amorphous Zr₄₅Ti₂₇Ta₂₁Lu₇ oxide", "nominal_atomic_percent": {"Lu": 2.28, "O": 67.43, "Ta": 6.84, "Ti": 8.79, "Zr": 14.66}, "how_its_cells_were_made": "The learned potential PET-MAD-S 1.6 cooled 6 melts of about 102 atoms (starting temperature 3600 to 4000 K) at 78 to 89 K/ps, with its pressure corrected to DFT's, to 45% of their starting temperature, and then to 300 K in a few ps. VASP, in r²SCAN+rVV10 without spin, then relaxed each glass's atoms and volume at 0 K. Springs kept the hot anions from pairing. So fast a quench leaves more disorder than a real glass has, and the composition may really crystallise or unmix.", "cell": "Number 2 of 6. One cell's values scatter about the glass's.", "atoms_in_the_cell": {"Lu": 1, "O": 67, "Ta": 7, "Ti": 9, "Zr": 15}, "structure": {"method": "A learned potential's quench, last relaxed in r²SCAN+rVV10 by our DFT code.", "cubic_cell_side_angstrom": 10.662, "positions_angstrom": {"Lu": [[7.45, 2.01, 7.57]], "O": [[7.1, 2.32, 0.92], [8.91, 10.61, 7.11], [1.29, 0.6, 0.15], [4.14, 3.34, 3.79], [1.61, 8.26, 0.76], [8.84, 2.61, 5.96], [9.63, 7.96, 6.99], [5.42, 2.43, 8.09], [2.19, 6.54, 6.35], [3.22, 1.29, 2.73], [2.89, 9.45, 6.15], [10.18, 7.95, 2.03], [1.29, 10.07, 2.78], [0.63, 5.79, 1.18], [6.73, 5.24, 0.59], [4.69, 10.33, 7.92], [4.98, 7.03, 0.35], [3.41, 7.86, 8.68], [1.23, 3.39, 10.38], [9.4, 3.94, 0.71], [7.84, 9.2, 3.35], [4.35, 4.66, 6.47], [4.87, 8.97, 4.44], [0.28, 3.19, 7.99], [6.44, 7.36, 2.47], [2.93, 4.28, 8.43], [9.27, 9.2, 9.79], [7.72, 6.49, 8.44], [7.17, 0.72, 9.27], [0.46, 2.22, 2.61], [4.6, 5.92, 3.97], [8.3, 7.29, 0.52], [3.09, 2.27, 5.91], [9.85, 5.45, 6.3], [4.46, 1.07, 0.55], [0.49, 6.03, 3.71], [5.3, 5.8, 8.88], [8.67, 3.08, 3.11], [8.67, 5.52, 2.65], [0.17, 9.17, 5.33], [9.22, 0.53, 4.25], [4.15, 9.11, 1.77], [6.79, 10.24, 0.87], [6.24, 8.59, 9.46], [3.03, 6.43, 1.8], [9.34, 0.35, 1.49], [9.65, 1.67, 9.77], [6.85, 5.38, 5.36], [8.35, 3.77, 8.51], [0.75, 0.18, 8.05], [4.76, 7.37, 6.67], [1.22, 0.91, 4.79], [2.63, 6.09, 9.96], [10.18, 5.85, 9.43], [6.31, 2.79, 5.52], [7.18, 8.34, 6.29], [2.74, 1.47, 8.61], [8.99, 7.38, 4.59], [1.9, 4.07, 2.44], [2.0, 7.95, 4.02], [6.87, 0.15, 5.61], [0.92, 8.47, 8.81], [6.19, 4.04, 2.79], [3.41, 9.69, 10.12], [0.57, 3.66, 4.8], [4.09, 4.08, 0.95], [6.09, 0.97, 3.12]], "Ta": [[3.74, 6.02, 8.01], [2.29, 4.68, 0.65], [10.0, 9.46, 8.14], [6.74, 6.86, 9.95], [3.71, 2.8, 7.57], [8.41, 7.39, 2.62], [0.84, 1.69, 9.39]], "Ti": [[8.1, 0.87, 0.28], [5.4, 4.3, 4.99], [1.69, 9.89, 4.72], [9.77, 4.08, 9.49], [3.32, 7.76, 10.64], [1.33, 7.19, 2.39], [7.72, 3.98, 1.56], [10.47, 0.61, 2.86], [10.25, 3.62, 6.32]], "Zr": [[0.39, 7.0, 5.5], [2.77, 10.55, 1.32], [7.99, 6.46, 6.46], [5.92, 9.55, 2.68], [10.4, 7.52, 10.51], [3.69, 7.28, 5.03], [8.64, 9.48, 5.33], [7.6, 1.84, 4.3], [5.12, 5.76, 1.99], [5.52, 9.44, 6.32], [2.25, 2.59, 4.05], [4.93, 2.36, 2.09], [5.48, 10.46, 9.87], [10.45, 4.26, 2.71], [2.61, 9.77, 8.19]]}}, "density": {"method": "The volume that VASP's r²SCAN+rVV10 gave after the learned potential's quench.", "known_error": "It was 4% from the measured density (root mean square) in 45 oxide glasses and dense films.", "g_per_cm3": 5.91}, "thermal_conductivity": {"method": "Calculated by the harmonic theory of Allen and Feldman, in r²SCAN+rVV10 without spin, by our plane-wave PAW DFT code. That relaxed the cell's atoms again at its volume, to 0.003 eV/Å, and found its force constants by perturbation theory, at 500 eV and Γ. They were interpolated to 4×4×4 wavevectors, with the long-ranged forces of the Born charges. A mode's diffusivity sums its couplings to the others by the heat flux, and we gave that sum's delta function a Gaussian's standard deviation of 1.1 meV, which is four spacings of the lower half of the modes. The modes have Bose–Einstein statistics, and the structure is frozen at every temperature. Anharmonicity, the long free paths of sound waves, any electrons' heat and a film's interfaces are left out.", "known_error": "It usually reads low, and it failed its check on films. For about 55 bulk oxide glasses at room temperature, it gave a median 0.8 of the measured value, and 0.65 to 1.1 for eight in ten. About a quarter of those were measured as diffusivities, which we multiplied by our own heat capacities. For 19 oxide and nitride films the median was 0.8 too, but that range was 0.5 to 1.6, and it predicted the changes between one laboratory's films no better than assuming none. In–Zn and In–Ga–Zn oxides read 0.45 to 0.75, and no oxide of Hf or Zr could be checked. Other temperatures are nearly unchecked, and the cold values can be much lower still, as Si₃N₄'s was at 100 K.", "at_300_k_w_per_m_k": 0.965, "along_x_y_and_z_at_300_k_w_per_m_k": [1.04, 0.946, 0.912], "by_temperature_w_per_m_k": {"100 K": 0.441, "150 K": 0.641, "200 K": 0.786, "250 K": 0.89, "300 K": 0.965, "400 K": 1.06, "500 K": 1.11, "600 K": 1.14}}, "dielectric_response": {"method": "Perturbation theory in r²SCAN+rVV10 by our DFT code, on a shifted 2×2×2 mesh, with the ions' part from the harmonic modes at Γ. One soft mode can dominate that part in a cell.", "known_error": "These weren't themselves checked against measurements. In 356 oxide cells both constants were a median 2% above those of a method in VASP, whose static constant erred by about 25% against measured oxides. That one was 1.6 to 1.8 times too high for five of nine films with much La or Zr, and only 0.4 to 0.6 of the four highest measured constants, those of Nb₂O₅, SrTa₂O₆, LaLuO₃ and a bismuth borate.", "electronic_dielectric_constant": 4.88, "static_dielectric_constant": 24.7, "mean_born_charges_e": {"Lu": 4.42, "O": -2.6, "Ta": 6.16, "Ti": 4.97, "Zr": 5.44}}, "run_times": ["r²SCAN+rVV10 relaxation, perturbation theory with a field and Allen–Feldman sums in our DFT code (99 atoms): 542 s on 16 vCPUs (AMD EPYC)."]}